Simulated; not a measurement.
{"material": "amorphous La₃₆Hf₃₅Ta₂₉ oxide", "family": "amorphous high-κ oxides", "design": {"base": "Ta", "second": "Hf", "second_percent": 35, "third": "La", "third_percent": 36, "fourth": null, "fourth_percent": 0, "nitrogen": 0}, "nominal_atomic_percent": {"Hf": 11.8, "La": 12.14, "O": 66.27, "Ta": 9.78}, "method": "One cell of this glass, which learned potentials quenched from the melt and DFT then relaxed. One cell's values scatter about the glass's. Springs kept the hot anions from pairing. So fast a quench leaves more disorder than a real glass has, and the composition may really crystallise or unmix. VASP then calculated the cells in r²SCAN+rVV10 at one k-point, without spin. A cell counts as relaxed if no force is over 0.15 eV/Å. A learned potential proposes how the ions follow a strain or a field, and directions in which it slides are pinned. That can leave one cell's modulus a fifth too high. The moduli are Voigt's averages, an upper bound. Neighbours are counted within 1.32 times the cation's usual distance to its three nearest anions, and their means are over the cations. The mean bond length averages each kind of bond's median. The formation energy is from the elements' crystals and molecules, whose runs had their own cutoff and k-meshes, with no correction. The electrons' responses are plain r²SCAN's. The spectrum is of independent electrons on a finer mesh, with the empty bands raised by HSE06's shift. Tauc's line is fitted where α is 30,000 to 200,000 per cm, and no gap is given where it ends well below the cells' lowest transitions. The index is at 633 nm, from ε∞ in a finite field, with that spectrum's dispersion.", "check_against_measurements": {"summary": "Against measurements on dense films and bulk glasses of oxides and oxynitrides, this method's mean error, and its root-mean-square error in a change, were: density 1% low and 5% (45 cases); Young's modulus 18% low and 21% (29 cases); index 1% high and 3% (34 cases); dielectric constant κ 3% low and 37% (76 cases); Tauc gap 13% low and 23% (31 cases, and 1 with no value). Over amorphous materials of all sorts, they were 1% high and 2% for 50 bond lengths, and 1% high and 13% for 53 coordination numbers. No formation energy or thermal conductivity was compared.", "properties": {"density": {"bar": "met", "least_change_taken_as_resolved": "12%"}, "Young's modulus": {"bar": "missed, with an error in a change of 21% (23% among films), against a bar of 11% and 64% for predicting no change", "least_change_taken_as_resolved": "26%"}, "refractive index": {"bar": "missed, with an error in a change of 4.1% among films, against a bar of 3.5% and 19% for predicting no change", "least_change_taken_as_resolved": "7%"}, "dielectric constant κ": {"bar": "missed, with an error in a change of 37% (45% among films), against a bar of 15% and 90% for predicting no change", "least_change_taken_as_resolved": "57%"}, "Tauc gap": {"bar": "missed, with an error in a change of 23%, against a bar of 9% and 39% for predicting no change", "least_change_taken_as_resolved": "26%"}, "mean bond length": {"bar": "missed, with an error in a change of 2.7% among films, against a bar of 2% and 22% for predicting no change", "least_change_taken_as_resolved": "4%"}, "mean coordination number": {"bar": "missed, with an error in a change of 13% (15% among films), against a bar of 10% and 69% for predicting no change", "least_change_taken_as_resolved": "17%"}}}, "known_limit": "In the comparison with measurements, five of nine films with much La or Zr had a calculated κ of 1.6 to 1.8 times the measured one, though two of LaLuO₃ had a third too little. So a rise in κ that comes from adding either may not be real.", "atoms_in_the_cell": {"Hf": 12, "La": 12, "O": 67, "Ta": 10}, "density_g_per_cm3": 7.946, "youngs_modulus_gpa": 98.891, "mean_coordination": 6.559, "mean_bond_length_angstrom": 2.238, "formation_energy_ev_per_atom": -3.569, "static_dielectric_constant": 21.55, "refractive_index": 2.081, "tauc_gap_ev": 5.284, "bulk_modulus_gpa": 92.992, "shear_modulus_gpa": 37.381, "electronic_dielectric_constant": 4.194, "hse06_gap_between_levels_at_gamma_ev": 5.281, "failures": [], "structure_from_the_learned_potential": {"cubic_cell_side_angstrom": 11.266, "positions_angstrom": {"Hf": [[4.548, 0.712, 3.793], [3.682, 5.468, 2.084], [2.103, 10.654, 10.703], [5.956, 9.508, 6.309], [4.373, 8.695, 9.017], [1.683, 9.824, 2.378], [7.253, 0.031, 1.446], [10.044, 10.428, 10.895], [3.735, 5.22, 10.1], [9.407, 5.227, 6.941], [4.988, 8.547, 0.858], [3.125, 3.507, 4.496]], "La": [[7.719, 7.949, 3.347], [7.347, 1.658, 5.754], [6.66, 0.029, 9.265], [4.113, 6.585, 5.73], [0.564, 7.851, 8.649], [4.1, 2.086, 0.455], [10.694, 1.061, 7.861], [7.151, 5.033, 0.27], [11.075, 7.616, 4.8], [0.447, 4.527, 10.761], [9.714, 4.267, 3.071], [3.556, 1.729, 7.834]], "O": [[0.412, 7.069, 10.786], [5.89, 11.052, 4.979], [10.998, 5.139, 8.395], [7.484, 5.516, 2.64], [6.321, 9.556, 2.048], [10.461, 2.05, 3.128], [2.072, 0.614, 1.192], [7.626, 3.186, 4.048], [6.766, 7.466, 0.409], [4.92, 10.389, 7.8], [0.488, 9.72, 0.641], [0.903, 3.148, 1.403], [5.268, 9.73, 10.456], [4.371, 7.228, 10.423], [7.796, 5.64, 7.965], [7.876, 10.072, 11.091], [10.399, 9.982, 7.111], [4.331, 2.03, 5.298], [5.495, 0.901, 2.077], [2.227, 11.218, 6.727], [9.033, 0.564, 9.478], [8.658, 3.296, 7.151], [6.04, 2.122, 7.895], [7.773, 3.375, 9.742], [1.119, 9.428, 4.427], [3.157, 3.331, 9.806], [2.464, 9.162, 9.319], [1.193, 2.772, 7.65], [10.509, 2.617, 10.015], [6.203, 4.282, 6.193], [7.748, 8.56, 5.847], [9.34, 0.662, 0.843], [5.513, 4.8, 9.174], [0.386, 11.127, 9.747], [4.844, 4.442, 0.638], [2.502, 5.45, 0.466], [5.088, 7.782, 7.377], [6.896, 1.398, 11.227], [3.169, 9.513, 0.986], [8.836, 3.467, 0.952], [7.631, 10.68, 7.166], [0.323, 11.255, 2.894], [0.22, 5.206, 5.893], [3.465, 0.629, 9.932], [1.391, 2.567, 4.385], [6.138, 6.719, 4.688], [9.888, 7.373, 7.032], [9.671, 9.606, 3.991], [10.755, 5.494, 1.319], [4.211, 8.988, 5.263], [1.097, 7.846, 2.441], [8.681, 5.449, 5.075], [9.753, 8.94, 9.417], [8.815, 6.37, 10.443], [8.078, 0.455, 3.251], [9.853, 7.048, 3.0], [9.682, 0.891, 5.56], [2.277, 5.755, 8.61], [7.375, 8.594, 8.778], [3.275, 2.307, 2.758], [4.94, 4.441, 3.634], [4.474, 7.196, 2.255], [1.961, 8.135, 6.518], [3.009, 10.774, 3.777], [9.475, 8.53, 0.755], [3.02, 4.394, 6.368], [2.538, 5.312, 3.711]], "Ta": [[9.836, 0.217, 3.845], [1.139, 1.825, 2.607], [1.298, 4.59, 7.327], [2.5, 9.753, 5.642], [8.143, 8.068, 10.497], [6.734, 4.861, 4.349], [10.964, 7.357, 1.254], [8.838, 9.034, 7.397], [6.834, 3.998, 8.083], [8.892, 2.188, 10.826]]}}, "structure_relaxed_by_dft": {"cubic_cell_side_angstrom": 11.182, "positions_angstrom": {"Hf": [[4.584, 0.602, 3.689], [3.522, 5.434, 2.042], [2.142, 10.481, 10.595], [5.923, 9.294, 6.17], [4.459, 8.581, 8.898], [1.648, 9.784, 2.387], [7.156, 0.053, 1.413], [9.965, 10.296, 10.844], [3.682, 5.241, 9.967], [9.369, 5.194, 6.942], [4.903, 8.46, 0.855], [3.22, 3.406, 4.495]], "La": [[7.578, 7.911, 3.169], [7.23, 1.629, 5.689], [6.594, 0.043, 9.2], [3.901, 6.568, 5.521], [0.574, 7.793, 8.592], [3.871, 2.121, 0.43], [10.671, 0.975, 7.755], [7.045, 4.903, 0.322], [10.733, 7.837, 4.867], [0.387, 4.477, 10.738], [9.654, 4.398, 3.158], [3.502, 1.775, 7.756]], "O": [[0.309, 7.003, 10.711], [5.939, 10.814, 4.837], [10.954, 5.086, 8.379], [7.417, 5.496, 2.646], [6.181, 9.522, 2.057], [10.496, 2.216, 2.98], [2.097, 0.519, 1.184], [7.592, 3.257, 4.089], [6.721, 7.378, 0.555], [4.948, 10.237, 7.67], [0.464, 9.548, 0.676], [1.397, 3.107, 1.269], [5.19, 9.695, 10.409], [4.466, 7.154, 10.345], [7.743, 5.609, 7.947], [7.795, 9.971, 11.037], [10.354, 9.815, 7.002], [4.495, 1.921, 5.228], [5.359, 0.855, 1.901], [2.126, 11.156, 6.789], [9.003, 0.515, 9.436], [8.596, 3.259, 7.091], [5.991, 2.085, 7.871], [7.823, 3.35, 9.672], [0.947, 9.573, 4.448], [3.001, 3.385, 9.639], [2.542, 9.002, 9.227], [1.141, 2.713, 7.541], [10.547, 2.497, 9.939], [6.125, 4.266, 6.202], [7.82, 8.455, 5.779], [9.311, 0.612, 0.92], [5.52, 4.693, 9.236], [0.405, 10.863, 9.643], [4.706, 4.403, 0.676], [2.454, 5.582, 0.359], [5.017, 7.622, 7.231], [6.929, 1.449, 11.136], [3.095, 9.36, 0.981], [8.959, 3.506, 0.913], [7.609, 10.568, 7.12], [0.303, 0.075, 2.787], [0.203, 5.138, 5.842], [3.405, 0.632, 9.812], [1.478, 2.438, 4.415], [6.063, 6.795, 4.677], [9.818, 7.277, 7.08], [9.44, 9.692, 3.672], [10.948, 5.453, 1.512], [4.087, 8.941, 5.212], [1.131, 7.81, 2.562], [8.591, 5.509, 5.103], [9.612, 8.834, 9.357], [8.711, 6.24, 10.447], [7.889, 0.734, 3.175], [9.761, 7.028, 2.98], [9.616, 0.91, 5.391], [2.315, 5.825, 8.44], [7.21, 8.469, 8.761], [3.346, 2.196, 2.802], [4.891, 4.496, 3.676], [4.351, 7.142, 2.297], [1.819, 8.058, 6.368], [2.962, 10.699, 3.777], [9.384, 8.429, 0.767], [3.052, 4.262, 6.362], [2.468, 5.159, 3.711]], "Ta": [[9.694, 0.388, 3.618], [1.23, 1.83, 2.592], [1.299, 4.543, 7.26], [2.386, 9.739, 5.624], [8.047, 7.953, 10.476], [6.675, 4.91, 4.411], [10.944, 7.332, 1.322], [8.737, 8.963, 7.416], [6.819, 3.952, 8.059], [8.903, 2.156, 10.763]]}}, "run_times": ["melt and quench on the learned potential PET-MAD-S 1.6 (with VASP's single points, to correct its pressure), 6 runs (98 to 101 atoms): 7,842 to 12,665 s each on 4 vCPUs (AMD EPYC).", "r²SCAN+rVV10 relaxation in VASP, 6 runs (98 to 101 atoms): 483 to 2,988 s each on 16 vCPUs (AMD EPYC, Intel Xeon).", "r²SCAN response to a field in VASP, 4 runs (100 to 101 atoms): 2,156 to 4,226 s each on 16 vCPUs (AMD EPYC, Intel Xeon).", "r²SCAN+rVV10 force constants in VASP, 4 runs (100 to 101 atoms): 854 to 1,765 s each on 16 vCPUs (AMD EPYC, Intel Xeon).", "r²SCAN+rVV10 elastic constants in VASP, 6 runs (98 to 101 atoms): 1,495 to 2,175 s each on 16 vCPUs (AMD EPYC, Intel Xeon).", "HSE06 levels in VASP, 4 runs (100 to 101 atoms): 457 to 743 s each on 16 vCPUs (AMD EPYC).", "r²SCAN optical spectrum in VASP, 4 runs (100 to 101 atoms): 823 to 1,251 s each on 16 vCPUs (AMD EPYC, Intel Xeon).", "r²SCAN response to a field in VASP (again, by damped steps, as the Born charges had missed their sum rule) (100 atoms): 4,580 s on 16 vCPUs (AMD EPYC)."]}